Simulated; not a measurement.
{"formula": "Pd4AgSb", "space_group": "C2/m", "property": "Bader charges", "method": {"name": "r²SCAN, with Bader's analysis of the density", "program": "our DFT code", "known_error": "In our tests on over 100 crystals, our DFT code's and VASP's mean charges of an element differed by 0.01 e in the median, and by about 0.3 e at most, in perchlorates, where our DFT code's match a calculation with all the electrons."}, "notes": ["A Bader charge is not an oxidation state: in a salt it's usually smaller, and in an alloy it also counts how the atoms share the space.", "Our own script averages the atoms' charges, and gives any maximum of the density on a bond between two like atoms of a non-metal or metalloid to those atoms.", "Electrons between the atoms, as in an electride, count as an atom's unless the density has a maximum there.", "The values leave out spin–orbit coupling."], "structure": {"cell": {"a": 9.002, "b": 3.91, "c": 5.82, "beta": 108.82}, "sites": [["Pd", "4i", 0.3332, 0, 0.1697], ["Pd", "4i", 0.3368, 0, 0.6657], ["Ag", "2a", 0, 0, 0], ["Sb", "2c", 0, 0, 0.5]], "relaxed_in": "r²SCAN", "starting_structure": "a calculated one from the Alexandria database"}, "values": {"mean_charges_e": {"Pd": -0.18, "Ag": 0.1, "Sb": 0.61}, "mean_basin_volumes_Å3": {"Pd": 16.1, "Ag": 15.3, "Sb": 17.3}}, "ground_state": {"method": "r²SCAN", "program": "our DFT code", "energy_above_hull_meV_per_atom": 59, "magnetic_order": "none"}, "run_times": {"this_property": ["Our DFT code, r²SCAN single point with Bader charges (6 atoms, 972 k-points): 28 s on 4 vCPUs (AMD EPYC)."]}}